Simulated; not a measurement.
{"formula": "InAl3P4", "space_group": "P-43m", "property": "a dopant's or impurity's charge states, levels and formation energy", "of": {"defect": "interstitial F"}, "series": ["Guests between the atoms in InAl3P4 (P-43m)", "F between the atoms in different crystals"], "results": {"r²SCAN": {"method": {"name": "r²SCAN supercell at one k-point, searched from several starting structures in PBEsol, corrected for its size, and set against HSE06's band edges, with the energies of the states that are stable or nearly so from a larger supercell of 96 atoms", "program": "VASP 6.6.1 for the supercells and the alignment of the band edges, and our DFT code for the host's permittivities, gap in HSE06 and competing phases, with our own scripts for the search, the relaxations and the size correction", "known_error": "As it's run here, against 10 measured levels of interstitials (all in Si or Ge), this method was 0.08 eV off on average, or 7% of the gap (18% at worst), where guessing mid-gap is 27% off. Any that it didn't find in the gap (2) count as at its edge. That passed our mark. The tests of the method as it's run here weren't blind: the calculation, and our rules for which values count, were refined after results on those cases had been seen, though nothing was fitted to them. Formation energies were checked only for 8 interstitial 3d metals in Si, and were 0.43 eV (16%) from measured ones on average, and mostly too low.", "formation_energies": "They are VASP's, all raised by 0.05 eV, which is our DFT code's difference from it on single points at a charge of −1, each with its own elements. That is because VASP's PAW files here are lighter."}, "values": {"host_band_gap_in_HSE06_eV": 2.4, "stable_charges": [1, -1], "transition_levels": [{"charges": "+1/-1", "above_valence_band_eV": 0.51, "below_conduction_band_eV": 1.89}], "formation_energy_with_fermi_level_at_valence_band_top_eV": {"+1": 2.14, "-1": 3.17}, "formation_energy_with_fermi_level_in_mid_gap_eV": 1.97, "growth_for_these_energies": {"favours_the_defect": "most", "chemical_potentials_from_elements_at_0_K_eV": {"F": -4.67}, "in_equilibrium_with": ["the phases into which the crystal would decompose, in its place", "elemental P", "solid AlP from the Materials Project", "solid AlF₃ from the Materials Project"]}}, "bader_charges": {"method": "Bader's partition of r²SCAN's density in our DFT code, on VASP's structures and spins, in units of e. They are usually much smaller than formal charges.", "by_the_cell's_charge": {"+1": {"guest": -0.9, "nearest_neighbours": [{"element": "Al", "count": 1, "mean_charge": 2.29, "in_the_perfect_crystal": 2.2}, {"element": "P", "count": 1, "mean_charge": -0.61, "in_the_perfect_crystal": -1.89}]}, "−1": {"guest": -0.98, "nearest_neighbours": [{"element": "In", "count": 1, "mean_charge": 0.99, "in_the_perfect_crystal": 0.95}, {"element": "Al", "count": 3, "mean_charge": 2.25, "in_the_perfect_crystal": 2.2}]}}}, "second_code": {"method": "Our DFT code repeated the stable states in r²SCAN as single points on VASP's structures and spins, with its own PAW files and its own energies of the elements. It then searched each for a lower electronic state, with the spin free and the atoms held. The structures, the band edges, any change in a larger supercell and any hydrogen-like estimate are taken from the first calculation, so those aren't checked.", "levels_above_valence_band": {"(+1/−1)": {"VASP_eV": 0.51, "dft_eV": 0.51, "difference_as_percent_of_the_gap": -0.1}}, "formation_energy_from_the_elements_in_mid_gap": {"VASP_eV": -2.75, "dft_eV": -2.7, "difference_as_percent": 1.7}, "search_by_charge": {"+1": "It found no state more than 0.05 eV lower.", "−1": "It found no state more than 0.05 eV lower."}}}, "HSE06": {"method": {"name": "HSE06 supercell at one k-point, with the atoms relaxed from where r²SCAN left them after a search in PBEsol, and corrected for its size, with r²SCAN's changes of energy in a larger supercell of 96 atoms", "program": "Our DFT code, after the semilocal runs in VASP 6.6.1, with our own scripts for the search, the relaxations and the size correction", "known_error": "As it's run here, against 9 measured levels of interstitials (all in Si or Ge), this method was 0.13 eV off on average, or 12% of the gap (28% at worst), where guessing mid-gap is 26% off. Any that it didn't find in the gap (2) count as at its edge. That missed our pass mark, since it lacked over a fifth of the levels. It gave no value for 1 more. The tests of the method as it's run here weren't blind: the calculation, and our rules for which values count, were refined after results on those cases had been seen, though nothing was fitted to them."}, "values": {"host_band_gap_eV": 2.4, "stable_charges": [1, -1], "transition_levels": [{"charges": "+1/-1", "above_valence_band_eV": 0.57, "below_conduction_band_eV": 1.84}]}}, "DD-RSH-CAM": {"method": {"name": "DD-RSH-CAM supercell at one k-point, with the atoms relaxed from where r²SCAN left them after a search in PBEsol, and corrected for its size, with r²SCAN's changes of energy in a larger supercell of 96 atoms", "program": "Our DFT code, after the semilocal runs in VASP 6.6.1, with our own scripts for the search, the relaxations and the size correction", "known_error": "As it's run here, against 9 measured levels of interstitials (all in Si or Ge), this method was 0.23 eV off on average, or 20% of the gap (54% at worst), and mostly too high, where guessing mid-gap is 26% off. Any that it didn't find in the gap (2) count as at its edge. That missed our pass mark, since it lacked over a fifth of the levels. It gave no value for 1 more. The tests of the method as it's run here weren't blind: the calculation, and our rules for which values count, were refined after results on those cases had been seen, though nothing was fitted to them."}, "values": {"host_band_gap_eV": 2.55, "stable_charges": [1, -1], "transition_levels": [{"charges": "+1/-1", "above_valence_band_eV": 0.69, "below_conduction_band_eV": 1.85}]}}}, "agreement": "The functionals r²SCAN, HSE06 and DD-RSH-CAM agree that this defect can turn positive (a donor level) or negative (an acceptor level), and that it is stable at a charge of +1 and −1. A level counts here however deep it is, and needn't dope the crystal. The one level that can be compared is (+1/−1): r²SCAN, HSE06 and DD-RSH-CAM put it 21%, 24% and 27% of the way up their gaps, and differ by 6% of the gap. These results aren't independent: the hybrids start from r²SCAN's structures and spins, or from each other's, and try no other charge, and r²SCAN takes HSE06's band edges.", "formation_energy_from_the_elements_in_mid_gap": {"about": "The guest comes from its element at 0 K, and any atom that it replaces returns to its own, so no compound limits their chemical potentials. The Fermi level is in the middle of HSE06's gap, and each method has its own lowest charge there. The elements have r²SCAN's structures and magnetic orders in each method, but for weak moments and moves worth under 0.05 eV, and any change that r²SCAN found in a larger supercell is added in each. Unless it's noted otherwise, the r²SCAN and rev-vdW-DF2 values are VASP's, shifted by our DFT code's difference from it on single points in r²SCAN. The HSE06 value comes from the same code and supercells as its levels, with no dispersion forces. The rev-vdW-DF2 value comes from single points in VASP on r²SCAN's structures and spins, at each charge within 0.5 eV of the lowest in r²SCAN. HSE06's and rev-vdW-DF2's formation energies haven't been checked against measurements.", "r²SCAN": {"program": "VASP, shifted towards our DFT code", "charge": -1, "energy_eV": -2.7}, "HSE06": {"program": "our DFT code", "charge": -1, "energy_eV": -2.51, "by_charge_with_fermi_level_at_valence_band_top_eV": {"+1": -2.44, "−1": -1.31}}, "rev-vdW-DF2": {"program": "VASP, shifted towards our DFT code", "charge": -1, "energy_eV": -2.75}, "agreement": {"on_the_sign": "they agree", "spread_eV": 0.24, "spread_as_percent_of_the_mean_size": 9}}, "explaining_quantities": {"about": "These are for the first supercell, and the charges that came out stable, except those whose energy is only an estimate. Each functional relaxes from the last one's structure, and stops once it's predicted to gain under 8 meV more (16 in r²SCAN, after its first step), so distances may be a few hundredths of an Å off its own minimum, or still the last one's. One k-point can split bonds that should be equal, by as much as 6% for a soft centre in a narrow gap, and so a splitting of that size doesn't show a real distortion. A guest's move off its site may be false too. Orbitals are Kohn–Sham ones at the supercell's one k-point, which misses the band edges, and count from that functional's own valence-band top with no correction for the cell's charge, so they aren't transition levels. The nearest atoms needn't all be bonded.", "host_band_edges_on_r²SCAN's_structure_with_the_mean_potentials_aligned": {"r²SCAN": {"valence_band_top_eV": 0.0, "conduction_band_bottom_eV": 2.06}, "HSE06": {"valence_band_top_eV": -0.28, "conduction_band_bottom_eV": 2.12}}, "host_static_permittivity_in_r²SCAN_principal_values": [10.2, 10.2, 10.2], "r²SCAN": {"moments_and_shares": "within VASP's atomic spheres", "by_charge": {"+1": {"nearest_atoms_Å": {"P": [1.81, 2.98], "Al": [1.81, 3.04]}, "largest_move_of_a_host_atom_Å": 0.66, "the_cell's_moment_μB": 0, "highest_filled_orbital": {"eV": -0.51, "percent_on_the_guest": 0}, "lowest_empty_orbital": {"eV": 1.6, "percent_on_the_guest": 16}}, "-1": {"no_atom_moved_in_this_functional": true, "nearest_atoms_Å": {"Al": [2.08, 2.1, 2.2], "In": [2.61]}, "largest_move_of_a_host_atom_Å": 0.27, "the_cell's_moment_μB": 0, "highest_filled_orbital": {"eV": -0.33, "percent_on_the_guest": 0}, "lowest_empty_orbital": {"eV": 2.53, "percent_on_the_guest": 0}}}}, "HSE06": {"moments_and_shares": "Hirshfeld's and Voronoi's, in our DFT code", "by_charge": {"+1": {"nearest_atoms_Å": {"P": [1.74, 3.07], "Al": [1.8, 3.12]}, "largest_move_of_a_host_atom_Å": 0.63, "the_cell's_moment_μB": 0, "highest_filled_orbital": {"eV": -0.56, "percent_on_the_guest": 0}, "lowest_empty_orbital": {"eV": 2.35, "percent_on_the_guest": 11}}, "-1": {"nearest_atoms_Å": {"Al": [2.08, 2.1, 2.2], "In": [2.62]}, "largest_move_of_a_host_atom_Å": 0.27, "the_cell's_moment_μB": 0, "highest_filled_orbital": {"eV": -0.37, "percent_on_the_guest": 0}, "lowest_empty_orbital": {"eV": 2.9, "percent_on_the_guest": 0}}}}, "DD-RSH-CAM": {"moments_and_shares": "Hirshfeld's and Voronoi's, in our DFT code", "by_charge": {"+1": {"nearest_atoms_Å": {"P": [1.72, 3.07], "Al": [1.76, 3.11]}, "largest_move_of_a_host_atom_Å": 0.61, "the_cell's_moment_μB": 0, "highest_filled_orbital": {"eV": -0.56, "percent_on_the_guest": 0}, "lowest_empty_orbital": {"eV": 2.56, "percent_on_the_guest": 11}}, "-1": {"nearest_atoms_Å": {"Al": [2.07, 2.1, 2.2], "In": [2.61]}, "largest_move_of_a_host_atom_Å": 0.27, "the_cell's_moment_μB": 0, "highest_filled_orbital": {"eV": -0.37, "percent_on_the_guest": 0}, "lowest_empty_orbital": {"eV": 3.06, "percent_on_the_guest": 0}}}}}, "structure": {"host": {"relaxed_in": "r²SCAN", "relaxed_by": "our DFT code", "cell": {"a": 5.579}, "sites": [["In", "1a", 0, 0, 0], ["Al", "3c", 0, 0.5, 0.5], ["P", "4e", 0.261, 0.261, 0.261]], "starting_structure": "an ordered model of a disordered alloy, made by putting other elements into a structure from the Materials Project or the Crystallography Open Database and relaxing it with the learned potential PET-OMat"}, "defect_in_r²SCAN": {"supercell_vectors_Å": [[-5.579, -5.579, 5.579], [-5.579, 5.579, 5.579], [-5.579, 0.0, -11.159]], "the_16_nearest_atoms_from_the_guest_by_charge_Å": {"+1": [["P", -0.6, 1.23, -1.18], ["Al", 1.33, -0.91, 0.82], ["P", -0.22, -2.2, 2.0], ["Al", -1.85, 2.35, 0.54], ["In", -1.84, -0.64, -2.4], ["P", 2.45, 0.84, 1.9], ["P", 2.48, -2.12, -0.81], ["Al", 1.2, 2.28, -2.34], ["P", -3.15, 0.84, 1.86], ["In", -1.68, -0.61, 3.31], ["P", -3.13, -2.05, -0.77], ["Al", -1.66, -3.42, 0.54], ["P", -0.25, 3.49, 1.85], ["Al", 1.08, 2.17, 3.33], ["Al", 1.09, -3.41, -2.25], ["P", -0.23, -2.06, -3.69]], "-1": [["Al", 1.27, 1.15, 1.17], ["Al", -1.19, 1.16, -1.29], ["Al", -1.23, -1.36, 1.22], ["In", 1.5, -1.53, -1.5], ["P", 0.01, 2.78, -0.02], ["P", 0.0, -0.05, 2.79], ["P", -2.8, -0.05, -0.01], ["P", 0.03, -0.06, -2.96], ["P", 2.96, -0.06, -0.04], ["P", 0.02, -2.99, -0.03], ["P", -2.63, 2.58, 2.62], ["Al", -1.34, 4.13, 1.34], ["Al", -4.17, 1.3, 1.33], ["Al", -1.33, 1.31, 4.17], ["P", 2.85, 2.52, 2.57], ["P", -2.59, 2.53, -2.86]]}}}, "notes": {"on all the methods": ["Charges from +1 to −1 were calculated, in a supercell of 48 atoms whose images lie 9.7 Å apart. There, at one mean-value k-point, away from Γ, VASP relaxed 95 defect structures with PBEsol, and then, with r²SCAN, the best at each charge that the defect held. A relaxation stops, often at its first step in the second functional, once it is predicted to gain under 4 meV more in the first or 8 meV in the second (16 after its first step), and that gain is counted. One that runs out of steps may have up to 50 meV left. The size correction (after Kumagai and Oba) uses a static permittivity of 10.2. Of the structures in PBEsol, 72 began from random places, at charges of +1, 0 and −1, and 14 of these came to no usable end. An earlier best structure at each such charge was also relaxed further in PBEsol, towards a tolerance of 0.2 meV. Where PBEsol left other forms near the best there, the lowest few were relaxed in r²SCAN too. Last, five in PBEsol began from the best structure of a nearby charge. That stage found no clearly lower state that is counted. Since the first supercell's size can decide between close structures, six more of them, at charges of +1 and −1, were relaxed in r²SCAN in a larger one too. No clearly lower state came of that.", "Only its likeliest places and some random ones were calculated, so a lower one may have been missed.", "A guest that takes a host atom's site, and leaves that atom between the others, can count as this defect too, but the search often misses such forms. The values aren't compared with those of the two as separate defects, which may cost less.", "Only the nearest neighbours are listed, so longer bonds may be left out.", "Every value leaves out spin–orbit coupling, which in r²SCAN narrows the host's gap by 0.04 eV (2%).", "The host was relaxed with its symmetry kept. On a coarser k-mesh that both codes took, VASP's gap with the supercell's PAW files differs from our DFT code's in HSE06 by +0.001 eV (+0.1%), and in DD-RSH-CAM by +0.004 eV (+0.1%).", "DD-RSH-CAM's share of exact exchange comes from the electronic permittivity in r²SCAN, and wasn't made self-consistent. Fitted to the screening in the random-phase approximation on r²SCAN's bands, its inverse range is 1.23 Å⁻¹.", "The search can still miss a lower structure. In 91 settled defects of a random sample, twelve further random starting structures at each charge that they held lowered the least energy at some Fermi level by over 0.1 eV in 11, in r²SCAN's first supercell. The median of those falls was 0.4 eV (17% of the gap), and the largest 1.9 eV. Counting unstable charges too, 27 of 424 states fell by over 0.1 eV. This record's search had one more round than was tested there, and how often that still misses a structure wasn't measured.", "To scale any error here, 0.1 eV is 4.2% of this crystal's gap in HSE06. The tests and other runs of ours that the methods' notes cite mostly used earlier builds of the programs."], "on r²SCAN": ["Aligned by the mean electrostatic potential, HSE06's valence-band top lies 0.28 eV below r²SCAN's, and its conduction-band bottom 0.06 eV above r²SCAN's, whose gap is 2.06 eV with the supercell's settings. Unless it is said below, a deep level stays put while those edges move, so its depth changes by that edge's shift.", "With r²SCAN, VASP also relaxed the states that are stable or nearly so in a larger supercell, of 96 atoms whose images lie 13.7 Å apart, and corrected them likewise. That changed their energies by +0.06 eV at +1, +0.04 eV at 0 and +0.02 eV at −1. The results include those changes, while the structures are the first cell's. Any other charge takes the change of the nearest one that was repeated. Counting from the valence-band top, the first cell alone gave (+1/−1) at 0.53 eV.", "The level (+1/−1) takes more than one electron at once (negative U), and there the charge 0 lies 0.37 eV higher by a hydrogen-like estimate.", "At a charge of −1, it has 3 Al at 2.08 to 2.20 Å and 1 In at 2.61 Å. At a charge of +1, it has 1 Al at 1.81 Å and 1 P at 1.81 Å.", "These energies put the crystal 12 meV per atom above its competing phases of other formulas, which is within the functional's error, so it is taken as level with them, which narrows the chemical potentials' range or fixes them. From its element at 0 K, whatever else that would form, it costs 4.67 eV less.", "F₂ is taken as no richer than at 1000 K and 1 bar, and all else is at 0 K.", "HSE06 often makes so wide a gap too narrow, by a few tenths of an eV or, in the widest, by over 2 eV, so levels may lie further from one edge or both than is given, and one just inside the true gap may be missed. The edges' error also passes into the formation energies of charged states, and of those with a shallow or localised carrier.", "The chemical potentials rest on energies at 0 K in r²SCAN, by our DFT code, of the elements, the host and any competing phases, each relaxed within its symmetry and searched for lower magnetic states in small cells. Those phases were picked from lists of known and predicted crystals by earlier calculations and learned potentials' estimates, so one may have been missed. Unmeasured cells that seem to be only the host with a little of the guest weren't counted."], "on HSE06": ["Our DFT code then relaxed the perfect cell and three of the defect's structures in HSE06, on the same lattice. The perfect cell's atoms moved by up to 0.01 Å, which gained 0.00 eV, and the defect's structures were given the same moves beforehand. The valence-band top and the gap of 2.40 eV are HSE06's by our DFT code for the crystal's own cell, whose atoms were relaxed likewise, but on a k-mesh and with its symmetry kept. That hardly changed the gap.", "At each structure's end our DFT code searched for a lower electronic state, with the net spin free. The atoms were held in that search, so it can miss a state that is lower only once they have moved. For the states that count it found none more than 0.03 eV lower.", "With r²SCAN, VASP also relaxed the states that are stable or nearly so in a larger supercell, of 96 atoms whose images lie 13.7 Å apart, and corrected them likewise. That changed their energies by +0.06 eV at +1, +0.04 eV at 0 and +0.02 eV at −1. HSE06 wasn't run in that cell, and its energies at those charges are given the same changes. Any other charge takes the change of the nearest one that was repeated.", "As the Fermi level rises through the gap, the defect's charge goes from +1 to −1. (+1/−1) lies 0.57 eV above the valence-band top and 1.84 eV below the conduction-band bottom. It takes more than one electron at once (negative U), and there the charge 0 lies 0.43 eV higher by a hydrogen-like estimate.", "Counting from the valence-band top, the study from r²SCAN's energies, in the same gap, has (+1/−1) at 0.51 eV.", "At a charge of −1, it has 3 Al at 2.08 to 2.20 Å and 1 In at 2.62 Å. At a charge of +1, it has 1 P at 1.74 Å and 1 Al at 1.80 Å.", "The defect's own relaxation in HSE06 gained 0.05 eV at +1, 0.01 eV at 0 and 0.01 eV at −1.", "HSE06 often makes so wide a gap too narrow, by a few tenths of an eV or, in the widest, by over 2 eV, so levels may lie further from one edge or both than is given, and one just inside the true gap may be missed."], "on DD-RSH-CAM": ["Our DFT code then relaxed the perfect cell and three of the defect's structures in DD-RSH-CAM, on the same lattice. The perfect cell's atoms hardly moved. The valence-band top and the gap of 2.55 eV are DD-RSH-CAM's by our DFT code for the crystal's own cell, whose atoms were relaxed likewise, but on a k-mesh and with its symmetry kept. That hardly changed the gap. DD-RSH-CAM's share of exact exchange falls from 100% at short range to 13% at long range, which is the inverse of the crystal's electronic permittivity, and is half way between at 0.4 Å.", "At each structure's end our DFT code searched for a lower electronic state, with the net spin free. The atoms were held in that search, so it can miss a state that is lower only once they have moved. For the states that count it found none more than 0.03 eV lower.", "With r²SCAN, VASP also relaxed the states that are stable or nearly so in a larger supercell, of 96 atoms whose images lie 13.7 Å apart, and corrected them likewise. That changed their energies by +0.06 eV at +1, +0.04 eV at 0 and +0.02 eV at −1. DD-RSH-CAM wasn't run in that cell, and its energies at those charges are given the same changes. Any other charge takes the change of the nearest one that was repeated.", "As the Fermi level rises through the gap, the defect's charge goes from +1 to −1. (+1/−1) lies 0.69 eV above the valence-band top and 1.85 eV below the conduction-band bottom. It takes more than one electron at once (negative U), and there the charge 0 lies 0.47 eV higher.", "Counting from the valence-band top, the study from r²SCAN's energies, in HSE06's gap of 2.4 eV, has (+1/−1) at 0.51 eV. That puts (+1/−1) 1.89 eV below HSE06's conduction-band bottom.", "At a charge of −1, it has 3 Al at 2.07 to 2.20 Å and 1 In at 2.61 Å. At a charge of +1, it has 1 P at 1.72 Å and 1 Al at 1.76 Å.", "The defect's own relaxation in DD-RSH-CAM gained 0.09 eV at +1, 0.04 eV at 0 and 0.01 eV at −1.", "The following capture's numbers are only for information, and aren't settled, since one of its two states isn't counted as stable. At a charge of 0 the defect can capture an electron from the conduction-band bottom, which frees 2.33 eV. Its luminescence isn't settled, since in one parabola the forces would account for under half of the relaxation within the cell (as where a bond forms or breaks, or more rarely where one k-point sets the two states' unlike orientations apart in energy), so these numbers are only for information. The atoms then move, by 8.2 amu^½ Å in mass-weighted distance, and give 1.78 eV to phonons, so the emission peaks at 0.55 eV. Of that relaxation, 0.07 eV is the correction for the cell's size, mostly for the ions' polarisation beyond it. The motion and its forces are only those within the cell. By the forces that set off that motion, the phonons' mean energy is 19 meV, and so the Huang–Rhys factor is 92. That makes the band 0.44 eV wide at half its height in the cold, and 0.73 eV at 300 K. The two states' parabolas cross 0.04 eV up, which is the classical barrier to capture without light. Any error in DD-RSH-CAM's gap passes into these energies. This capture is at the level (0/−1), 0.22 eV above the valence-band top and 2.33 eV below the conduction-band bottom. That isn't among the levels above, since the state at a charge of 0 misses being stable by 0.47 eV where it comes nearest. In that state, with one unpaired electron and 64% of the atoms' spin on one P, it has 1 Al at 1.69 Å, and one P atom has moved 0.8 Å away from it."]}, "run_times": ["HSE06 single point, with a search for lower states, in our DFT code (48 atoms): 162 s on 8 vCPUs (AMD EPYC).", "HSE06 relaxation, with a search for lower states, in our DFT code, 4 runs (48 to 49 atoms): 263 to 438 s each on 8 vCPUs (Intel Xeon).", "HSE06 band edges of the host in our DFT code, 2 runs (8 atoms): 8 s each on 16 vCPUs (AMD EPYC).", "HSE06 relaxation of the host's own cell in our DFT code (8 atoms): 13 s on 8 vCPUs (AMD EPYC).", "DD-RSH-CAM single point, with a search for lower states, in our DFT code, 2 runs (48 to 49 atoms): 83 to 630 s each on 8 vCPUs (AMD EPYC, Intel Xeon).", "DD-RSH-CAM relaxation, with a search for lower states, in our DFT code, 5 runs (48 to 49 atoms): 247 to 922 s each on 8 vCPUs (AMD EPYC, Intel Xeon).", "DD-RSH-CAM band edges of the host in our DFT code, 2 runs (8 atoms): 11 to 30 s each on 16 vCPUs (AMD EPYC).", "DD-RSH-CAM relaxation of the host's own cell in our DFT code (8 atoms): 36 s on 8 vCPUs (Intel Xeon).", "HSE06 single point of a reference in our DFT code (2 atoms): 5 s on 8 vCPUs (AMD EPYC).", "r²SCAN single point, with a search for lower states, in our DFT code, 3 runs (48 to 49 atoms): 34 to 50 s each on 8 vCPUs (AMD EPYC, Intel Xeon).", "r²SCAN single point of a reference in our DFT code (2 atoms): 5 s on 8 vCPUs (AMD EPYC)."]}